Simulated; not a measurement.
{"formula": "CoPt", "space_group": "Pmma", "property": "phonon-limited electrical resistivity", "method": {"name": "Harmonic phonons and their coupling to each spin's electrons by linear response in PBEsol, without spin–orbit coupling, and then the Boltzmann equation with the spins held in the ground state's order, whose result our own script scales to the converged plasma energies", "program": "dft", "known_error": "It leaves out magnons and disorder of the spins, and in our tests it gave 0.24 to 0.79 times the measured resistivities of seven magnets that are ordered at 300 K, and Fe's current a polarisation of 21%, against 77% measured in a film (arXiv:2412.20531)."}, "notes": ["Its metals are perfectly ordered here, and a real alloy of them may not be. The resistivity is the ordered model's. Scattering by disorder is left out, and can far outweigh the phonons', so the disordered alloy's may be many times higher.", "The mesh of phonons stands for a supercell 13 Å wide.", "The resistivity that is given without an axis is the inverse of the conductivity's mean over directions, any mean free path is a mean too, and each plasma energy a root mean square.", "The current is shared between the spins by Ziman's formula, as if only phonons scattered, and no collision flipped a spin.", "Magnons and disorder of the spins are left out. They add to the resistivity and mix the two spins' currents, the more so the nearer the ordering temperature is, which isn't calculated here. Spin–orbit coupling, which mixes the spins, is left out too, and may matter with Pt.", "A magnet's phonons are interpolated plainly, with no correction from the mesh for the Fermi surface, which can put λ a fifth or more off.", "These numbers are for spins that are held in order, which can itself make directions differ. If the real crystal orders only below 300 K, or not at all, then at 300 K its current isn't polarised, and any disordered moments may scatter more than the phonons do.", "It's in PBEsol since we don't run r²SCAN's linear response on magnets.", "The remaining notes are on the crystal's structure and ground state.", "r²SCAN puts the magnetic metals Cr, Fe and Co too low in energy beside many of their compounds, so one that has been made can seem unstable, most of all where that element is among its competing phases.", "r²SCAN can give a metal moments that are too large, or that the real one lacks, and can choose the wrong order."], "caution": "Some of these results are doubtful; see the notes after them.", "values": {"resistivity_300K_microohm_cm": 5.3, "resistivity_by_axis_300K_microohm_cm": {"a": 5.5, "b": 5.4, "c": 5.0}, "current_weighted_mean_free_path_300K_nm": 28, "currents_spin_polarisation_towards_the_majority_percent": 71, "largest_size_of_that_polarisation_along_any_direction_percent": 73, "carriers_by_spin": {"majority": {"plasma_energy_eV": 5.0, "states_at_fermi_level_per_eV_per_atom": 0.23, "electron_phonon_coupling_lambda": 0.18, "transport_electron_phonon_coupling": 0.15}, "minority": {"plasma_energy_eV": 3.8, "states_at_fermi_level_per_eV_per_atom": 0.86, "electron_phonon_coupling_lambda": 0.44, "transport_electron_phonon_coupling": 0.52}}}, "measured": ["Measured on CoPt (P4/mmm): resistivity 28 μΩ cm (298 K, commercial permanent-magnet alloy, 76.7 wt% Pt).", "Measured on PtCo (ordered face-centred tetragonal, P4/mmm): resistivity 27 μΩ cm (slowly cooled, 23 wt% Co, approximate value).", "Measured on PtCo (P4/mmm): resistivity 28 μΩ cm (equiatomic permanent-magnet alloy)."], "structure": {"cell": {"a": 4.288, "b": 2.686, "c": 4.639}, "sites": [["Co", "2e", 0.25, 0, 0.1611], ["Pt", "2f", 0.25, 0.5, 0.6788]], "relaxed_in": "r²SCAN", "starting_structure": "a calculated one from the Open Quantum Materials Database"}, "ground_state": {"method": "r²SCAN", "program": "dft", "energy_above_hull_meV_per_atom": 4, "magnetic_order": "ferromagnetic"}, "notes_on_the_results": {"notes": ["The values aren't for the structure given, but for the one to which it relaxes again in PBEsol, where its volume is 3.0% smaller. The moments within its atoms' spheres are 11% below the ground state's, and its net moment is 2.33 μB per formula unit, against the ground state's 2.56.", "Any mean free path isn't scaled to the converged plasma energies, and its convergence wasn't checked. With an eighth of the points on the mesh for the Fermi surface, the resistivity differs by up to 2%. For any spin that carries much of the current, the full mesh's density of states is within 3% of the converged one. The phonons' own mesh wasn't refined. The phonons were calculated directly at none of the wavevectors that would double the primitive cell, so an instability there could be missed."]}, "run_times": {"this_property": ["PBEsol single point (4 atoms, 168 k-points, spin-polarised): 4 s on 4 vCPUs (AMD EPYC).", "PBEsol relaxation (4 atoms, 672 k-points, spin-polarised, 6 steps): 23 s on 4 vCPUs (Intel Xeon).", "PBEsol relaxation (4 atoms, 3,960 k-points, spin-polarised, 5 steps): 11 s on 16 vCPUs (AMD EPYC).", "PBEsol DFPT electron–phonon coupling with its ground state and Boltzmann resistivity (4 atoms, 1,215 k-points, 45-point q-mesh, 23,040-point fine k- and q-mesh, spin-polarised): 68 min on 60 vCPUs (Intel Xeon).", "Together these used 68 vCPU-hours."]}}